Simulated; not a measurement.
{"formula": "BaAuScTe2Se", "space_group": "Cmcm", "property": "band gap under pressure", "method": {"name": "r²SCAN+rVV10, from cells of slightly less and more volume with the shape and atoms relaxed, at 0 K", "program": "dft", "known_error": "In our tests of r²SCAN on nine mostly stiff crystals without moments, the gap's dE/d ln V was on average 1.0 eV from the measured one and its dE/dP 7 meV per GPa, though a soft crystal's error per GPa can be many times that."}, "notes": ["The slopes leave out spin–orbit coupling, which can change them.", "The remaining notes are on the crystal's structure and ground state.", "Without spin–orbit coupling, a narrow gap in r²SCAN+rVV10 of a compound of Sb, Te, Hg or Tl can be too wide as well as too narrow.", "With spin–orbit coupling a gap in r²SCAN+rVV10 is usually too narrow, so it needn't be nearer the real one than the gap without."], "caution": "Some of these results are doubtful; see the notes after them.", "structure": {"cell": {"a": 4.304, "b": 14.514, "c": 10.797}, "sites": [["Ba", "4c", 0, 0.2558, 0.25], ["Au", "4c", 0, 0.5339, 0.25], ["Sc", "4a", 0, 0, 0], ["Te", "8f", 0, 0.3625, 0.5425], ["Se", "4c", 0, 0.9284, 0.25]], "relaxed_in": "r²SCAN+rVV10", "starting_structure": "a calculated one from the Open Quantum Materials Database"}, "values": {"gap_slope_with_pressure_meV_per_GPa": -37.6, "gap_slope_with_log_volume_eV": 1.88, "least_direct_gap_slope_with_log_volume_eV": 1.53, "hydrostatic_bulk_modulus_GPa": 50.0}, "ground_state": {"method": "r²SCAN+rVV10", "program": "dft", "energy_above_hull_meV_per_atom": 84, "band_gap_eV": 0.6, "band_gap_with_spin_orbit_eV": 0.49, "magnetic_order": "none"}, "notes_on_the_results": {"notes": ["With 2% less and more volume (steps of 0.02 in ln V), and the shape and atoms relaxed, the pressure changes by +1.05 and −0.95 GPa, which is a bulk modulus of 50.0 GPa. Each 1% of volume changes a by 0.31%, b by 0.40% and c by 0.29%.", "The r²SCAN+rVV10 gap changes by −38 meV when squeezed and by +37 meV when stretched, so dE/d ln V is 1.88 eV and dE/dP is −37.6 meV per GPa.", "The least direct gap changes by −31 meV when squeezed and by +30 meV when stretched, so its dE/d ln V is 1.53 eV and its dE/dP is −30.6 meV per GPa.", "Its elastic constants didn't settle whether the structure is mechanically stable, and these results are for it with its symmetry kept."]}, "run_times": {"this_property": ["r²SCAN+rVV10 relaxation in a fixed cell, 6 runs (12 atoms, 120 k-points): from 8 s (3 steps) to 36 s (5 steps) on 16 vCPUs, summing to 2.1 min.", "r²SCAN+rVV10 single point with band energies, 3 runs (12 atoms, 80 k-points, bands at 54 k-points): 13 to 25 s each on 16 vCPUs (Intel Xeon), summing to 51 s.", "Together these used 47 vCPU-minutes."]}}